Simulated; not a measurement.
{"formula": "Ag2MoO2F4", "space_group": "C2/m", "property": "large polarons", "method": {"name": "r²SCAN+rVV10, by Fröhlich's model and Feynman's solution of it, from the band masses, the Born charges and the vibrations at Γ, with the response to a field in r²SCAN", "program": "dft", "known_error": "In our tests on six simple semiconductors and halides, the electrons' coupling lay within 20% of the value that follows from measurements in five (listed by Devreese, arXiv:cond-mat/0004497) and was half of it in CuCl (whose measured phonon we took from memory), and holes, edges of d or f bands and compounds of Pb, Bi or Po weren't tested."}, "notes": ["Masses are in electron masses, at the polar phonons' energy from each band edge, and α is the Fröhlich coupling. The model leaves out short-range forces, which can trap a carrier whatever its α.", "Here k is in the reciprocal vectors of the cell that is given.", "The remaining notes are on the crystal's structure and ground state.", "r²SCAN+rVV10 puts Cu's and Ag's filled d levels too high, so such a compound's gap is typically 1 to 2 eV too narrow, and can close."], "caution": "Some of these results are doubtful; see the notes after them.", "structure": {"cell": {"a": 9.62, "b": 5.36, "c": 4.677, "beta": 101.08}, "sites": [["Ag", "4i", 0.3378, 0, 0.6474], ["Mo", "2a", 0, 0, 0], ["O", "4i", 0.1454, 0, 0.304], ["F", "8j", 0.0916, 0.2573, 0.8193]], "relaxed_in": "r²SCAN+rVV10", "starting_structure": "a calculated one from the Alexandria database"}, "values": {"electron_frohlich_coupling": null, "electron_polaron_binding_meV": null, "electron_polaron_mass_m_e": null, "hole_frohlich_coupling": null, "hole_polaron_binding_meV": null, "hole_polaron_mass_m_e": null, "mean_longitudinal_polar_phonon_meV": null}, "ground_state": {"method": "r²SCAN+rVV10", "program": "dft", "energy_above_hull_meV_per_atom": 109, "magnetic_order": "none"}, "notes_on_the_results": {"notes": ["A vibration at Γ is imaginary, at 92i cm⁻¹, so the crystal would distort. That vibration's kinetic energy is 78% O and 12% Ag.", "ε∞ is 4.39. What follows is for the undistorted crystal, and leaves out any vibration that stays imaginary with the long wave's own field. By the others, 1/ε∞ − 1/ε₀, as a mean over directions, is 0.184. The longitudinal polar modes that screen most lie between 8 and 100 meV. One mean stands for them only roughly. Of all this, only ε∞ counts as a value.", "Electrons, at the zone-boundary point k = (1, 0, −0.5): the conductivity mass is 4.0, and α uses ⟨√m⟩² = 5.0. Summed over the polar modes, α is 9.24, and with a mean phonon of 30 meV the length √(ħ/2mω) is 5.1 Å. The polaron is bound by 356 meV, and its mass is 1400. With the band's anisotropy, the coupling is taken to add to the polaron's mass as α = 12.48 would in a round band. By direction and band, the masses run from about 1.9 to 11 or more, so one mass stands for them only roughly. The polaron's binding and mass are unsure, since so strongly coupled a carrier may well trap itself and hop, which a large polaron's model doesn't describe. None of these numbers for the electrons counts as a value, since the crystal would distort.", "Holes, at the zone-boundary point k = (0.5, 0.5, 0): the conductivity mass is 1.3, and α uses ⟨√m⟩² = 1.7. Summed over the polar modes, α is 6.29, and with a mean phonon of 29 meV the length √(ħ/2mω) is 8.7 Å. The polaron is bound by 202 meV, and its mass is 48. With the band's anisotropy, the coupling is taken to add to the polaron's mass as α = 8.24 would in a round band. By direction and band, the masses run from about 0.55 to 9.9 or more, so one mass stands for them only roughly. The polaron's binding and mass are unsure, since so strongly coupled a carrier may well trap itself and hop, which a large polaron's model doesn't describe. At 0.68 Å⁻¹ from this edge the band is still within 0.05 eV of it, where even the heaviest fitted mass would put it 0.18 eV away. So the band is flatter along that way than the model takes it to be, or has another valley there, and these carriers' values are rough. Another valley at the zone-boundary point k = (1, 0, −0.5), 0.11 eV further from the gap, is left out. None of these numbers for the holes counts as a value, since the crystal would distort.", "With so narrow a calculated gap, ε∞ and a light band's mass can be far off, and the polarons' values with them.", "The remaining notes are on the crystal's structure and ground state.", "The crystal's relaxation moved far from the starting structure."]}, "run_times": {"this_property": ["r²SCAN+rVV10 finite-difference Γ-point phonons with their ground state (9 atoms, 216 k-points): 62 s on 16 vCPUs (Intel Xeon).", "r²SCAN DFPT permittivity and Born charges with their ground state (9 atoms, 216 k-points, further k-points of its own for the field's response): 13 s on 16 vCPUs (AMD EPYC).", "r²SCAN+rVV10 single point with band energies, 4 runs (9 atoms, 84 k-points): from 6 s (bands at 5 k-points) to 19 s (bands at 105 k-points) on 4 vCPUs (Intel Xeon), summing to 44 s.", "r²SCAN+rVV10 single point with band energies (9 atoms, 84 k-points, bands at 189 k-points): 14 s on 16 vCPUs (Intel Xeon).", "Together these used 27 vCPU-minutes."]}}